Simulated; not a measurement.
{"formula": "Y8GeSe4S3", "space_group": "R-3m", "property": "orbital make-up of the electronic states", "method": {"name": "r²SCAN, with Löwdin's projections of the states", "program": "our DFT code", "known_error": "In our tests on 61 crystals, our DFT code and VASP agreed within 0.05 eV on a centre and 1 point on a share nine times in ten, but another choice of orbitals often changes a share by 10 to 60% of itself, and typically moves a centre by 0.1 eV, or by 0.3 for an early metal's d and 0.7 for a metal's p."}, "notes": ["Our DFT code projects the states on free atoms' orbitals, made orthogonal by Löwdin's method, and our own script averages over energy, so counts and shares are approximate.", "A shell's centre is the mean energy of the middle 80% of its filled states, over all its element's atoms, and its marks are the means around their 10% and 90% points. Its count includes its share of the bonds, so a formally empty shell has one too.", "Energies are from the Fermi level, and states are counted down to −17 eV. A shell may have gaps between its marks, so its centre is a mean and needn't be a level. Weight in a distant band can pull a mark far out, and the centre too.", "Densities of states are of both spins, and are converged to about 5%, except beside narrow peaks and in dips. Those at the Fermi level are averaged over about 0.1 eV, so beside a steep edge they take in its tail.", "The rest of the states lies in shells that aren't named, such as most elements' outer s, or in no orbital, as between the atoms. Most metals' empty p shells aren't projected on, so their neighbours' counts and shares take in part of that weight.", "The d shell of Y is wide enough to take in part of the neighbours' states, so its weight in the filled states and at the Fermi level can be too high.", "These states are calculated without spin–orbit coupling, which would split Se 4p."], "values": {"filled_shells": {"Y 4d": {"electrons_per_atom": 2.1, "centre_eV": null, "lower_mark_eV": null, "upper_mark_eV": -0.4}, "Ge 4s": {"electrons_per_atom": 1.3, "centre_eV": -8.92, "lower_mark_eV": -9.0, "upper_mark_eV": -7.6}, "Ge 4p": {"electrons_per_atom": 3.2, "centre_eV": -2.34, "lower_mark_eV": -3.7, "upper_mark_eV": -1.8}, "Se 4p": {"electrons_per_atom": 4.7, "centre_eV": -4.94, "lower_mark_eV": -6.2, "upper_mark_eV": -4.0}, "S 3p": {"electrons_per_atom": 4.6, "centre_eV": -5.6, "lower_mark_eV": -6.5, "upper_mark_eV": -4.6}}, "states_at_the_fermi_level_per_eV_per_atom": 0.4, "mean_states_per_eV_per_atom_in_ranges_from_the_fermi_level": {"−1.5 to 0 eV": 0.24, "−0.3 to 0 eV": 0.3, "0 to 0.3 eV": 0.41, "0 to 1.5 eV": 0.56}, "shares_at_the_fermi_level_percent": {"Y 4d": 83, "Se 4p": 5, "S 3p": 2, "Ge 4p": 2, "the rest": 7}, "states_at_the_fermi_level_per_eV_per_atom_of_its_element": {"Y 4d": 0.66, "Ge 4s": 0.005, "Ge 4p": 0.12, "Se 4p": 0.084, "S 3p": 0.052}}, "structure": {"cell": {"a": 8.014, "c": 19.957}, "sites": [["Y", "6c", 0, 0, 0.2578], ["Y", "18h", 0.1662, 0.8338, 0.5897], ["Ge", "3a", 0, 0, 0], ["Se", "3b", 0, 0, 0.5], ["Se", "9d", 0.5, 0, 0.5], ["S", "9e", 0.5, 0, 0]], "relaxed_in": "r²SCAN", "starting_structure": "a calculated one from the Alexandria database"}, "ground_state": {"method": "r²SCAN", "program": "our DFT code", "energy_above_hull_meV_per_atom": 4, "magnetic_order": "none"}, "notes_on_the_results": {"notes": ["Part of Y 4d lies far down, among the s bands, which pull its lower mark down to −10.5 eV, and can pull its centre too, which comes out at −3.77 eV, so neither is given as a value.", "Within 1.5 eV of the Fermi level the density of states, per eV and atom and averaged over about 0.1 eV, is highest (0.87) at the upper end of that range. Within 1.5 eV of the Fermi level it is lowest (0.084) at the lower end of that range."]}, "run_times": {"this_property": ["Our DFT code, r²SCAN single point with density of states (16 atoms, 6×6×6 k-mesh, 10×10×10 k-mesh for the density of states): 37 s on 16 vCPUs (AMD EPYC)."]}}